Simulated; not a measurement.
{"material": "amorphous SiO₂/largely crystalline HfO₂ with an oxide layer of 50% Gd and 50% Ho", "family": "dipole layers between amorphous silica and largely crystalline hafnia", "design": {"dopant": "Ho", "codopant": "Gd", "share": 50}, "added_cations_1e14_per_cm2": {"Gd": 3.63, "Ho": 3.63}, "method": "Learned potentials made this structure. NEP89 quenched the two films, and PET-MAD relaxed them, and then, with every mass set to 25 u, melted the middle of the stack at 5000 K, held it at 3200 K for 4.5 ps, cooled it to 1400 K in 9 ps and then to 100 K, and relaxed it. r²SCAN in VASP at 420 eV (PAW, Γ point, dipole correction) then relaxed it for up to 12 steps, towards 0.12 eV/Å. Atoms tagged 0 stayed where the potentials put them, and those tagged 2 moved as one body. A threshold shift is the vacuum step of a blank, which is the same stack with a layer of HfO₂, less this stack's. The learned potential is poor for open 4f shells, so it melted Y in place of Gd, and only the DFT relaxation tells the two apart. There Gd is trivalent, with its 4f electrons held in the core, so their levels are left out of the gap. The learned potential is poor for open 4f shells, so it melted Y in place of Ho, and only the DFT relaxation tells the two apart. There Ho is trivalent, with its 4f electrons held in the core, so their levels are left out of the gap. Our DFT code has no PAW file of Eu, Gd or Yb with 4f in the core, so VASP calculated these cells. The undoped ones are our DFT code's.", "check_against_measurements": "This method missed its check: for six elements, differences between mean shifts were 0.32 V off, where 0.25 was allowed and predicting no change gives 0.44. That supports a large change's direction, and not its size. The other quantities are unchecked. Measured with Gd alone, in other stacks: about −0.35 V from a cap of unknown dose, though +0.11 V without the gate's silicon overlayer (Caraveo-Frescas et al., Applied Physics Letters, 2012). No measured shift was compared for Ho.", "limits": "There is no silicon channel, gate metal or fixed charge, and the layer was put at the interface by hand. The potentials have no explicit long-range electrostatics. PET-MAD's energies favour large dipoles more than r²SCAN's do, so it probably exaggerates differences between layers. The slab's free faces can set its gap. The melt's height is fixed by an assumed volume for each oxide, which the added thickness mostly repeats.", "note": "This is one small glass. Its step scatters from glass to glass by 0.6 to 1.2 V, depending on the layer, so only the mean of many is a prediction. A state's shares are of its weight inside VASP's PAW spheres, and another division would give other shares.", "caution": "Some of these results are doubtful; see the notes after them.", "zero_of_the_shifts": "The blank only adds HfO₂ to HfO₂, which should shift nothing, yet its vacuum step lies 0.26 ± 0.05 V from that of the stack with no layer, for an unknown cause. So the zero of these shifts is unsure by about that much, and those from the blank were mostly more negative than the measured ones.", "threshold_shift_of_all_cells_V": {"mean": -0.358, "standard_error": 0.07, "cells": 127, "mean_from_the_stack_with_no_layer": -0.099}, "r2SCAN": {"vacuum_step_hafnia_less_silica_eV": -0.963, "slab_gap_eV": 4.068, "highest_filled_state_shares": {"O": 0.93, "Si": 0.0, "Hf": 0.06, "Ho": 0.0, "Gd": 0.0}, "lowest_empty_state_shares": {"O": 0.24, "Si": 0.02, "Hf": 0.35, "Ho": 0.28, "Gd": 0.1}, "threshold_shift_V": -0.655, "largest_force_left_eV_per_angstrom": 0.419, "dopants": {"Gd": {"effective_coordination_number": 5.74, "oxygen_bond_angstrom": 2.293, "share_of_its_oxygens_on_Si": 0.28, "share_of_its_oxygens_on_Hf": 0.72}, "Ho": {"effective_coordination_number": 5.41, "oxygen_bond_angstrom": 2.253, "share_of_its_oxygens_on_Si": 0.47, "share_of_its_oxygens_on_Hf": 0.47}}, "Si_O_Si_bridges": 41, "oxygens_on_one_Si": 14, "O_O_bonds": 0}, "structure_from_the_learned_potentials": {"cell_angstrom": [10.5, 10.5, 29.0], "elements": "O O O O O O Si Si O Si Si O Si Si O O O Si O O O O O Si O Si O O O O O O Si O O Si Si Si O Si O O O O Si O O O Si O O Si Si Si O Si O O O Si O Si O O O Si O O O Si O O O Hf O Hf O O Hf O O O O O Hf Hf O O O O O O Hf O Hf O O O O Hf O O O O O O Hf Hf Hf Hf O O Hf O O O Hf Hf O O O Hf O O O Hf Hf Hf O Hf O O O Hf Hf O O Hf O O O O O Hf O O O O Ho O O O Ho O Gd Ho Gd O Gd O O O Gd Ho", "tags": "01001011010111000000111110000110010111011001010100001110001000111111111121122112221212221211211211112221111212112222212221212222212112111211211111111111111111111111", "positions_angstrom": [[6.141, 8.973, 7.348], [6.597, 1.39, 12.263], [9.391, 1.949, 9.107], [10.166, 5.298, 6.302], [0.733, 7.492, 9.821], [6.963, 2.756, 8.46], [7.703, 3.865, 9.491], [2.682, 9.27, 15.388], [1.742, 6.793, 5.53], [4.737, 8.828, 10.473], [8.683, 5.002, 6.908], [8.099, 3.139, 10.978], [5.8, 4.082, 14.634], [2.553, 9.819, 12.475], [5.403, 3.307, 6.502], [3.148, 7.397, 7.706], [1.824, 9.548, 8.031], [3.17, 6.574, 6.302], [3.683, 3.306, 8.48], [4.172, 9.455, 9.097], [2.718, 0.893, 12.03], [4.782, 5.297, 14.256], [5.97, 9.666, 11.106], [2.495, 3.734, 9.429], [4.6, 5.095, 11.027], [0.199, 6.823, 6.052], [8.494, 9.266, 6.624], [4.538, 7.1, 5.573], [6.724, 8.22, 5.052], [2.752, 3.298, 11.012], [8.787, 2.1, 13.521], [7.877, 6.436, 6.686], [0.592, 8.653, 8.618], [1.222, 2.871, 8.957], [10.077, 9.801, 9.101], [9.008, 0.394, 9.596], [1.036, 5.959, 10.382], [7.271, 9.219, 14.88], [7.638, 0.006, 8.862], [7.13, 10.401, 11.916], [3.27, 9.694, 13.943], [3.407, 5.007, 6.553], [8.854, 4.558, 8.481], [1.597, 6.078, 11.878], [5.357, 8.448, 5.991], [6.812, 3.761, 13.387], [4.016, 9.436, 6.333], [0.987, 9.566, 12.635], [8.147, 7.855, 5.842], [7.968, 3.675, 6.222], [6.979, 1.038, 6.514], [7.304, 10.127, 7.335], [1.925, 2.291, 12.02], [5.529, 5.783, 9.951], [6.748, 7.694, 15.23], [4.506, 4.257, 7.469], [0.11, 7.644, 7.454], [5.345, 5.358, 8.382], [7.543, 9.561, 13.27], [3.329, 9.028, 7.781], [9.567, 7.525, 5.074], [6.842, 2.643, 6.85], [5.368, 7.382, 10.152], [2.982, 4.858, 16.414], [3.472, 8.867, 11.507], [7.632, 2.632, 12.506], [2.195, 5.322, 9.386], [1.952, 7.916, 17.943], [7.032, 5.202, 10.129], [10.468, 2.974, 9.98], [6.761, 4.788, 15.849], [1.108, 9.543, 15.569], [10.363, 3.665, 23.946], [3.389, 9.421, 18.528], [6.869, 2.526, 19.842], [10.361, 10.356, 22.42], [5.112, 9.238, 22.133], [6.858, 0.073, 20.311], [5.123, 6.725, 19.805], [5.111, 6.516, 21.934], [5.112, 3.986, 22.124], [6.86, 3.666, 23.943], [4.787, 2.727, 17.982], [8.611, 9.241, 22.128], [5.098, 1.551, 19.863], [6.862, 5.104, 22.414], [10.364, 6.472, 23.886], [10.359, 1.222, 23.897], [6.835, 5.389, 20.185], [1.611, 9.236, 22.129], [10.287, 5.387, 20.272], [3.424, 5.364, 20.234], [1.611, 7.764, 23.517], [3.438, 0.113, 20.23], [3.335, 4.116, 18.581], [8.612, 3.991, 22.132], [1.668, 2.888, 18.064], [10.318, 7.874, 19.569], [6.845, 7.914, 20.106], [6.871, 9.335, 18.684], [5.119, 1.265, 21.936], [8.612, 6.518, 21.931], [3.359, 8.912, 23.948], [5.141, 8.088, 18.075], [3.369, 7.933, 20.014], [3.568, 10.114, 16.473], [5.33, 1.279, 16.389], [1.612, 2.517, 23.522], [8.57, 6.71, 19.772], [5.111, 7.765, 23.52], [1.542, 5.47, 18.444], [8.685, 5.367, 18.172], [10.364, 5.102, 22.414], [3.362, 6.469, 23.89], [1.616, 6.513, 21.932], [10.36, 8.913, 23.945], [3.362, 10.35, 22.419], [1.616, 6.407, 16.608], [6.861, 6.472, 23.889], [6.862, 8.914, 23.946], [8.613, 1.27, 21.937], [1.562, 1.408, 19.813], [1.614, 3.984, 22.128], [0.148, 1.594, 15.432], [3.363, 3.663, 23.945], [3.363, 5.102, 22.415], [8.611, 7.768, 23.516], [5.113, 2.518, 23.519], [3.364, 1.221, 23.889], [8.713, 1.396, 19.766], [1.608, 1.264, 21.939], [2.051, 3.109, 13.43], [8.188, 7.892, 17.947], [6.862, 10.356, 22.421], [10.386, 4.08, 18.595], [10.356, 0.203, 20.333], [5.017, 5.441, 18.149], [8.612, 2.518, 23.523], [6.213, 10.251, 15.484], [8.938, 2.771, 18.062], [6.866, 1.223, 23.897], [4.881, 2.785, 15.065], [7.02, 2.139, 16.586], [1.552, 6.924, 19.882], [0.422, 2.163, 11.369], [3.009, 7.607, 15.564], [8.589, 0.115, 11.166], [10.399, 7.216, 16.228], [3.252, 5.0, 12.58], [5.251, 0.192, 18.289], [10.478, 4.601, 10.424], [8.783, 9.362, 15.472], [10.335, 9.225, 17.592], [8.536, 10.488, 18.301], [8.915, 2.76, 15.725], [10.128, 10.454, 14.035], [4.937, 6.575, 16.152], [3.333, 2.655, 20.043], [8.43, 6.567, 16.276], [10.44, 2.675, 20.038], [0.084, 4.382, 16.27], [1.629, 10.499, 18.376], [6.841, 3.922, 18.22], [1.751, 3.0, 15.713]]}, "structure_after_r2SCAN": {"cell_angstrom": [10.5, 10.5, 29.0], "elements": "O O O O O O Si Si O Si Si O Si Si O O O Si O O O O O Si O Si O O O O O O Si O O Si Si Si O Si O O O O Si O O O Si O O Si Si Si O Si O O O Si O Si O O O Si O O O Si O O O Hf O Hf O O Hf O O O O O Hf Hf O O O O O O Hf O Hf O O O O Hf O O O O O O Hf Hf Hf Hf O O Hf O O O Hf Hf O O O Hf O O O Hf Hf Hf O Hf O O O Hf Hf O O Hf O O O O O Hf O O O O Ho O O O Ho O Gd Ho Gd O Gd O O O Gd Ho", "tags": "01001011010111000000111110000110010111011001010100001110001000111111111121122112221212221211211211112221111212112222212221212222212112111211211111111111111111111111", "positions_angstrom": [[6.141, 8.973, 7.348], [6.569, 1.543, 12.039], [9.391, 1.949, 9.107], [10.166, 5.298, 6.302], [0.729, 7.509, 9.834], [6.963, 2.756, 8.46], [7.704, 3.874, 9.458], [2.722, 9.414, 15.106], [1.742, 6.793, 5.53], [4.767, 8.8, 10.433], [8.683, 5.002, 6.908], [8.265, 3.192, 10.888], [5.898, 4.143, 14.408], [2.577, 9.84, 12.234], [5.403, 3.307, 6.502], [3.148, 7.397, 7.706], [1.824, 9.548, 8.031], [3.17, 6.574, 6.302], [3.683, 3.306, 8.48], [4.172, 9.455, 9.097], [2.787, 0.85, 11.62], [4.906, 5.351, 13.978], [5.933, 9.723, 11.053], [2.456, 3.778, 9.356], [4.548, 5.143, 10.996], [0.199, 6.823, 6.052], [8.494, 9.266, 6.624], [4.538, 7.1, 5.573], [6.724, 8.22, 5.052], [2.73, 3.34, 10.924], [8.844, 1.986, 13.302], [7.877, 6.436, 6.686], [0.592, 8.653, 8.618], [1.161, 2.948, 8.888], [10.077, 9.801, 9.101], [9.018, 0.401, 9.58], [1.043, 5.978, 10.386], [7.335, 9.262, 14.804], [7.638, 0.006, 8.862], [7.07, 10.51, 11.83], [3.319, 9.905, 13.691], [3.407, 5.007, 6.553], [8.854, 4.558, 8.481], [1.613, 6.049, 11.889], [5.357, 8.448, 5.991], [7.062, 3.825, 13.288], [4.016, 9.436, 6.333], [1.009, 9.639, 12.413], [8.147, 7.855, 5.842], [7.968, 3.675, 6.222], [6.979, 1.038, 6.514], [7.304, 10.127, 7.335], [1.979, 2.222, 11.853], [5.525, 5.788, 9.946], [6.837, 7.701, 14.91], [4.506, 4.257, 7.469], [0.11, 7.644, 7.454], [5.345, 5.358, 8.382], [7.371, 9.79, 13.25], [3.329, 9.028, 7.781], [9.567, 7.525, 5.074], [6.842, 2.643, 6.85], [5.472, 7.394, 10.104], [2.942, 4.935, 15.997], [3.478, 8.743, 11.425], [7.724, 2.652, 12.356], [2.175, 5.368, 9.339], [2.033, 8.024, 17.61], [7.0, 5.151, 10.157], [10.432, 3.012, 9.96], [6.804, 4.841, 15.636], [1.15, 9.656, 15.28], [10.369, 3.836, 23.57], [3.396, 9.564, 18.233], [6.844, 2.644, 19.526], [10.367, 10.526, 22.045], [5.117, 9.408, 21.758], [6.897, 0.202, 19.924], [5.134, 6.904, 19.455], [5.116, 6.686, 21.558], [5.118, 4.156, 21.748], [6.865, 3.837, 23.568], [4.751, 2.834, 17.618], [8.617, 9.411, 21.752], [5.078, 1.7, 19.536], [6.867, 5.275, 22.039], [10.37, 6.642, 23.51], [10.365, 1.393, 23.522], [6.832, 5.562, 19.828], [1.616, 9.406, 21.753], [10.324, 5.548, 19.922], [3.396, 5.533, 19.879], [1.616, 7.934, 23.142], [3.412, 0.288, 19.902], [3.325, 4.249, 18.256], [8.618, 4.161, 21.756], [1.659, 3.005, 17.772], [10.35, 7.996, 19.165], [6.859, 8.078, 19.691], [6.883, 9.5, 18.24], [5.125, 1.435, 21.561], [8.617, 6.689, 21.556], [3.364, 9.082, 23.572], [5.127, 8.224, 17.747], [3.382, 8.094, 19.705], [3.592, 10.271, 16.187], [5.321, 1.368, 16.157], [1.617, 2.687, 23.147], [8.584, 6.899, 19.406], [5.116, 7.935, 23.145], [1.561, 5.58, 18.081], [8.726, 5.504, 17.88], [10.369, 5.273, 22.039], [3.368, 6.64, 23.514], [1.622, 6.683, 21.556], [10.365, 9.084, 23.569], [3.367, 10.52, 22.044], [1.708, 6.547, 16.272], [6.866, 6.643, 23.513], [6.867, 9.084, 23.571], [8.618, 1.441, 21.561], [1.549, 1.544, 19.465], [1.619, 4.154, 21.752], [0.104, 1.622, 15.265], [3.368, 3.834, 23.569], [3.368, 5.272, 22.039], [8.616, 7.939, 23.141], [5.119, 2.689, 23.143], [3.37, 1.392, 23.513], [8.702, 1.511, 19.412], [1.613, 1.434, 21.564], [2.131, 2.939, 13.308], [8.194, 7.997, 17.565], [6.867, 10.526, 22.046], [10.383, 4.218, 18.294], [10.364, 0.356, 19.973], [4.964, 5.575, 17.829], [8.618, 2.688, 23.148], [6.387, 10.116, 15.805], [8.916, 2.915, 17.796], [6.872, 1.394, 23.521], [4.999, 2.814, 14.729], [7.015, 2.165, 16.35], [1.587, 7.045, 19.519], [0.44, 2.152, 11.294], [3.068, 7.759, 15.226], [8.572, 0.127, 11.143], [10.508, 7.319, 15.916], [3.248, 4.917, 12.548], [5.197, 0.323, 18.034], [10.475, 4.642, 10.418], [8.908, 9.352, 15.206], [10.361, 9.33, 17.24], [8.589, 10.6, 17.952], [8.867, 2.857, 15.451], [10.156, 10.538, 13.805], [5.004, 6.719, 15.843], [3.343, 2.831, 19.707], [8.555, 6.59, 15.915], [10.445, 2.818, 19.715], [0.015, 4.436, 15.97], [1.635, 10.608, 18.051], [6.838, 4.085, 17.94], [1.664, 3.04, 15.524]]}, "notes_on_the_results": {"known_limit": "Where our DFT code holds a lanthanide's 4f shell in the core, it uses pslibrary's PAW files with an added f projector. That projector was set by agreement with VASP, so a repeat in VASP isn't wholly independent. "}, "run_times": ["melt and quench of 2 cells with the learned potential PET-MAD, 64 runs (164 atoms): 2,110 to 5,670 s each on 4 vCPUs (AMD EPYC, Intel Xeon).", "r²SCAN relaxation in VASP, 128 runs (164 atoms): 1,532 to 10,243 s each on 16 vCPUs (AMD EPYC, Intel Xeon).", "HSE06 single point in VASP, 4 runs (164 atoms): 1,679 to 2,540 s each on 16 vCPUs (AMD EPYC, Intel Xeon)."]}